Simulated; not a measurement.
{"formula": "AuAl2", "space_group": "Fm-3m", "property": "electron–phonon coupling and superconductivity", "method": {"name": "Harmonic phonons and their coupling to the electrons by linear response in r²SCAN, without spin–orbit coupling, and then the isotropic Eliashberg equations, with an assumed μ* of 0.13, the conventional value (arXiv:cond-mat/9604124), which we take at the phonons' root mean square energy", "program": "dft", "known_error": "In our tests on 39 superconductors it gave 0.3 to 5.5 times the measured transition temperature, and typically 1.3 times, on 20 its λ was typically 1.5 times the value inferred from experiment, and a few metals that hardly superconduct, or don't, got transitions of up to 12 K."}, "notes": ["The mesh of phonons stands for a supercell 13 Å wide. The electrons' smearing of 0.4 eV, with which the phonons were calculated, can hide a weak charge-density wave.", "Spin–orbit coupling is left out, which may matter with Au.", "A transition temperature of zero means that none was found down to 0.1 K."], "caution": "Some of these results are doubtful; see the notes after them.", "values": {"electron_phonon_coupling_lambda": 0.35, "lambda_by_the_element_that_moves": {"Au": 0.13, "Al": 0.22}, "three_lowest_branches_share_of_lambda_percent": 39, "most_strongly_coupled_share_of_the_zone_that_gives_half_of_lambda_percent": 33, "superconducting_temperature_K": 0.0, "superconducting_temperature_at_other_mu_star_K": {"0.10": 0.32, "0.16": 0}, "superconducting_temperature_anisotropic_K": 0.0, "sommerfeld_coefficient_with_phonon_enhancement_mJ_per_K2_per_mol_of_formula_units": 2.8, "states_of_both_spins_at_fermi_level_per_eV_per_atom": 0.29, "plasma_energy_eV": 7.7, "root_mean_square_fermi_speed_1e6_m_per_s": 1.19, "coupling_weighted_logarithmic_mean_phonon_energy_meV": 19, "coupling_weighted_root_mean_square_phonon_energy_meV": 27, "lambda_times_mean_square_phonon_energy_meV2": 260, "phonon_energy_below_which_half_of_lambda_lies_meV": 30, "highest_phonon_energy_meV": 40}, "measured": ["The measured resistivity is 8 μΩ cm, at 295 K (quoted by Longo, thesis, 1968).", "A measured resistivity includes scattering by defects, and in a magnet by spins.", "Measured: Sommerfeld coefficient 1.01 mJ/(K²·mol of atoms) (CaF2 type, low-temperature calorimetry).", "Measured: superconducting temperature 0.15982 K (R-SQUID noise thermometry).", "Measured: superconducting temperature 0.1613 K.", "Measured: superconducting temperature 0.1627 K."], "structure": {"cell": {"a": 6.01}, "sites": [["Au", "4a", 0, 0, 0], ["Al", "8c", 0.25, 0.25, 0.25]], "relaxed_in": "r²SCAN", "starting_structure": "a measured one from the Crystallography Open Database"}, "ground_state": {"method": "r²SCAN", "program": "dft", "energy_above_hull_meV_per_atom": 0, "magnetic_order": "none"}, "notes_on_the_results": {"notes": ["With an eighth of the points on the mesh for the Fermi surface, λ comes out within 1%. The full mesh's density of states is within 3% of the converged one. The phonons' own mesh wasn't refined. The phonons were calculated directly at none of the wavevectors that would double the primitive cell, so an instability there could be missed."]}, "run_times": {"this_property": ["r²SCAN single point (3 atoms, 6×6×6 k-mesh): 1 s on 4 vCPUs (AMD EPYC).", "r²SCAN relaxation, 2 runs (3 atoms, 2 steps): 3 s (16×16×16 k-mesh) and 4 s (9×9×9 k-mesh) on 4 vCPUs (AMD EPYC).", "r²SCAN DFPT electron–phonon coupling with its ground state, Boltzmann resistivity and Eliashberg equations (3 atoms, 9×9×9 k-mesh, 3×3×3 q-mesh, 24×24×24 fine k- and q-mesh): 2.6 min on 16 vCPUs (AMD EPYC).", "Together these used 42 vCPU-minutes."]}}